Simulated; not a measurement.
{"formula": "MnPd2O6", "space_group": "P-31m", "property": "magnetic ground state among collinear orders", "method": {"name": "r²SCAN+rVV10", "program": "dft", "known_error": "On insulators without a U in our tests, it told rightly whether a magnet has a net moment or is an antiferromagnet in 124 of 135, missed measured ordered moments by 0.4 μB on average, and gave an order to 9 of 22 that really have none. Its competing phases and elements may have used one too. Put on one zero, their energies agreed within 0.13 meV per atom in nine of ten, but about one magnetic run in fifty ended in another state."}, "notes": ["The moments are spins alone, and a site's is that within a sphere whose radius is about 0.4 of its atom's shortest bond.", "Without a U, the gap in r²SCAN+rVV10 of a compound with moments on an open d shell can be several times too narrow."], "caution": "Some of these results are doubtful; see the notes after them.", "structure": {"cell": {"a": 5.163, "c": 4.27}, "sites": [["Mn", "1a", 0, 0, 0], ["Pd", "2c", "1/3", "2/3", 0], ["O", "6k", 0.3208, 0, 0.2256]], "relaxed_in": "r²SCAN+rVV10", "starting_structure": "a calculated one from the Alexandria database"}, "values": {"magnetic_order": "ferromagnetic", "kind_of_order_is_decided_in_this_method": false, "net_moment_μB_per_formula_unit": 3.0, "magnetisation_T": 0.35, "site_moments_μB": {"Mn": 2.55}, "list_of_orders": [{"order": "spins opposed in all of the Mn–Mn pairs at 4.27 Å and none at 5.16 Å", "energy_meV_per_magnetic_atom": -0.1}, {"order": "spins opposed in half of the Mn–Mn pairs at 4.27 Å and none at 5.16 Å", "energy_meV_per_magnetic_atom": 0.0}, {"order": "parallel spins", "energy_meV_per_magnetic_atom": 0}, {"order": "spins opposed in none of the Mn–Mn pairs at 4.27 Å and 1/3 at 5.16 Å", "energy_meV_per_magnetic_atom": 1.5}]}, "ground_state": {"method": "r²SCAN+rVV10", "program": "dft", "energy_above_hull_meV_per_atom": 70}, "notes_on_the_results": {"notes": ["By their coarse meshes of k-points, the list's energies can be several meV off.", "The magnetic order is undecided, since the lowest states are too close to rank with confidence. One of them has opposed spins and no net moment, and the values are for another.", "No state is clearly lower than this one, of those found from 13 collinear starts. The list's distances and energies, per Mn, are from rougher runs with fewer k-points, on the structure relaxed from parallel spins. With the full k-points, and relaxed only where that promised a gain, the best other state lies 0.1 meV per Mn lower. That is so slight that parallel spins are shown by convention. The gap depends on the order: in r²SCAN+rVV10 and on the same k-points, another state, with opposed spins and no net moment, has a gap that is 0.20 eV wider. The list leaves out further states, from +3.3 up."]}}